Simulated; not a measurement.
{"formula": "Mg4MnTe5", "space_group": "I-4", "property": "band gap", "method": {"name": "HSE06, without phonons or spin–orbit coupling, but for the values that name the coupling", "program": "dft", "known_error": "In our tests on eight chalcogenides of divalent manganese, HSE06 missed the measured gap by 0.3 eV on average, and was about 1 eV too narrow in the one oxide."}, "notes": ["Whether the gap is direct is judged in the zone of the magnetic cell, which is twice as large as the crystal's primitive cell and folds its bands.", "Excitations within a partly filled d shell can absorb light far below this gap.", "That is with the moments along c, and is only an estimate, since a magnet's band edges may be other states in the two methods.", "The remaining notes are on the crystal's structure and ground state.", "r²SCAN+rVV10 can choose the wrong magnetic order, or give one to a crystal that really has none."], "caution": "The crystal's structure or ground state is in some doubt; see the notes after the results.", "values": {"band_gap_eV": 3.28, "gap_type": "direct", "least_direct_gap_eV": 3.28, "band_gap_with_spin_orbit_eV": 3.06}, "structure": {"cell": {"a": 10.139, "c": 6.414}, "sites": [["Mg", "8g", 0.1003, 0.299, 0.4995], ["Mn", "2a", 0, 0, 0], ["Te", "2c", 0, 0.5, 0.25], ["Te", "8g", 0.0981, 0.8026, 0.7545]], "relaxed_in": "r²SCAN+rVV10", "starting_structure": "a calculated one, made by putting other elements into a structure from the Materials Project or the Crystallography Open Database and relaxing it with the learned potential PET-OMat"}, "ground_state": {"method": "r²SCAN+rVV10", "program": "dft", "energy_above_hull_meV_per_atom": 11, "band_gap_eV": 2.63, "band_gap_with_spin_orbit_eV": 2.42, "magnetic_order": "antiferromagnetic"}, "notes_on_the_results": {"notes": ["The gap with spin–orbit coupling is HSE06's, less the 0.22 eV that the coupling takes from the gap in r²SCAN+rVV10 on this structure.", "The remaining notes are on the crystal's structure and ground state.", "The ground state's band edges weren't searched for again with spin–orbit coupling, so its gap with that may be too wide."]}, "run_times": {"this_property": ["HSE06 single point with band energies (20 atoms, 12 k-points, bands at 3 k-points, spin-polarised): 50 s on 32 vCPUs (AMD EPYC)."]}}